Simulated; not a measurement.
{"formula": "CsCuBrF2", "space_group": "Cmcm", "property": "Bader charges", "method": {"name": "r²SCAN+U (U = 3 eV on Cu), with Bader's analysis of the density", "program": "our DFT code", "known_error": "In our tests on over 100 crystals, our DFT code's and VASP's mean charges of an element differed by 0.01 e in the median, and by about 0.3 e at most, in perchlorates, where our DFT code's match a calculation with all the electrons."}, "notes": ["A Bader charge is not an oxidation state: in a salt it's usually smaller, and in an alloy it also counts how the atoms share the space.", "Our own script averages the atoms' charges, and gives any maximum of the density on a bond between two like atoms of a non-metal or metalloid to those atoms.", "The remaining notes are on the crystal's structure and ground state.", "In our tests on five chlorides and bromides, the gap in r²SCAN with a U was up to 1.5 eV too narrow. We have tested no fluoride, whose gap may be several eV too narrow.", "r²SCAN+U can choose the wrong magnetic order, or give one to a crystal that really has none."], "values": {"mean_charges_e": {"Cs": 0.91, "Cu": 1.21, "Br": -0.59, "F": -0.77}, "mean_basin_volumes_Å3": {"Cs": 34.2, "Cu": 11.4, "Br": 32.5, "F": 15.4}}, "structure": {"cell": {"a": 4.002, "b": 13.923, "c": 7.818}, "sites": [["Cs", "4c", 0, 0.2681, 0.25], ["Cu", "4a", 0, 0, 0], ["Br", "4c", 0, 0.5298, 0.25], ["F", "8f", 0, 0.1284, 0.5389]], "relaxed_in": "r²SCAN+U (U = 3 eV on Cu)", "starting_structure": "a calculated one from the Alexandria database"}, "ground_state": {"method": "r²SCAN+U", "program": "our DFT code", "energy_above_hull_meV_per_atom": 58, "magnetic_order": "antiferromagnetic"}, "run_times": {"this_property": ["Our DFT code, r²SCAN+U single point with Bader charges (10 atoms, 162 k-points, spin-polarised): 21 s on 16 vCPUs (Intel Xeon)."]}}